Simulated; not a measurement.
{"formula": "Ca8N4S", "space_group": "F-43m", "property": "second-order optical susceptibility", "method": {"name": "r²SCAN perturbation theory to third order, for the electrons at low frequency with the ions held", "program": "The DFT code, with our own scripts for the figures over directions", "known_error": "In our tests on CdTe, ZnGeP₂, GaAs and ZnO, whose gaps in r²SCAN are under 1.5 eV, the largest entries were 1.2, 1.2, 1.35 and 3.2 times those measured with infrared light (ZnO's by Zu et al., arXiv:2304.14532), and a smaller entry was far rougher."}, "notes": ["The response has local fields but no excitons, and keeps r²SCAN's own gap, which is about 1.2 eV on its k-mesh, though a mesh can miss the band edges.", "d is half of χ⁽²⁾, in Voigt's notation with x, y and z along a, b and c. Symmetry, and Kleinman's at low frequency, gives the entries that aren't listed, and all change sign in the inverted crystal.", "A powder's d is Kurtz and Perry's root mean square over orientations, which ignores phase matching. The largest d is a size, without its sign.", "A direction in square brackets is a lattice vector's."], "structure": {"cell": {"a": 10.53}, "sites": [["Ca", "16e", 0.1445, 0.1445, 0.1445], ["Ca", "16e", 0.6082, 0.6082, 0.6082], ["N", "16e", 0.376, 0.376, 0.376], ["S", "4a", 0, 0, 0]], "relaxed_in": "r²SCAN", "starting_structure": "a calculated one from the Alexandria database"}, "values": {"powder_d_pm_per_V": 20.2, "largest_d_with_pump_and_harmonic_polarised_alike_pm_per_V": 27.6, "light_polarised_for_that_d": "along [111]", "d_pm_per_V": {"d14": -23.9}, "refractive_index": 2.755, "miller_ratio_pm_per_V": 0.071}, "ground_state": {"method": "r²SCAN", "program": "dft", "energy_above_hull_meV_per_atom": 55, "magnetic_order": "none"}, "notes_on_the_results": {"notes": ["Miller's ratio is the powder's d over the cube of the mean linear susceptibility. The run bounds its own numerical error at 0.14 pm/V in an entry of d.", "The remaining notes are on the crystal's structure and ground state.", "At its size, the gap in r²SCAN is typically 20 to 40% too narrow, by our tests, and can be under half the real one."]}, "run_times": {"this_property": ["r²SCAN DFPT Raman tensors and χ⁽²⁾ with their ground state (13 atoms, 3×3×3 k-mesh, 5×5×5 k-mesh for the density and further k-points of its own for the field's response): 47 s on 16 vCPUs (AMD EPYC)."]}}